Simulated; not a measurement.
{"formula": "LaScZrIr2", "space_group": "I-4m2", "property": "Bader charges", "method": {"name": "r²SCAN, with Bader's analysis of the density", "program": "our DFT code", "known_error": "In our tests on over 100 crystals, our DFT code's and VASP's mean charges of an element differed by 0.01 e in the median, and by about 0.3 e at most, in perchlorates, where our DFT code's match a calculation with all the electrons."}, "notes": ["A Bader charge is not an oxidation state: in a salt it's usually smaller, and in an alloy it also counts how the atoms share the space.", "Our own script averages the atoms' charges, and gives any maximum of the density on a bond between two like atoms of a non-metal or metalloid to those atoms.", "Electrons between the atoms, as in an electride, count as an atom's unless the density has a maximum there.", "The values leave out spin–orbit coupling."], "structure": {"cell": {"a": 4.419, "c": 11.492}, "sites": [["La", "2a", 0, 0, 0], ["Sc", "2c", 0, 0.5, 0.25], ["Zr", "2d", 0, 0.5, 0.75], ["Ir", "4e", 0, 0, 0.3858]], "relaxed_in": "r²SCAN", "starting_structure": "a calculated one from the Alexandria database"}, "values": {"mean_charges_e": {"La": 1.5, "Sc": 1.46, "Zr": 1.37, "Ir": -2.17}, "mean_basin_volumes_Å3": {"La": 23.1, "Sc": 11.3, "Zr": 15.8, "Ir": 31.0}}, "ground_state": {"method": "r²SCAN", "program": "our DFT code", "energy_above_hull_meV_per_atom": 49, "magnetic_order": "none"}, "run_times": {"this_property": ["Our DFT code, r²SCAN single point with Bader charges (5 atoms, 864 k-points): 26 s on 4 vCPUs (AMD EPYC)."]}}